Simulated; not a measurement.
{"formula": "Eu3BiV4O16", "space_group": "C222", "property": "electric field gradients and quadrupole couplings", "method": {"name": "r²SCAN", "program": "dft", "known_error": "In our tests on 74 crystals, none a known magnet or with a U, 83 quadrupole couplings lay typically 10% from the measured ones, but small ones can be far off, and in four salts with nearly degenerate d orbitals Fe's Mössbauer splittings were mostly 1.6 to 3 times too large."}, "notes": ["The gradients are for atoms at rest. Vzz is the tensor's principal value of largest size. A coupling is the size of eQVzz/h, for the isotope's tabulated quadrupole moment Q (Stone, IAEA, INDC(NDS)-0833, 2021, and for Bi arXiv:2503.19488). A site's number counts its element's sites in the structure's order. The gradients are calculated with harder PAW data than usual, which can change the gradients at elements other than Bi by about a tenth.", "Spin–orbit coupling is left out, which can move the gradients at and beside Eu and Bi. In our tests it moved some heavy elements' by next to nothing, and Bi's in Bi₂Se₃ by over half.", "The gradients are those of the magnetic state, whose order, uneven filling of the orbitals or slight distortion can give a site a gradient or an asymmetry that the structure's symmetry forbids. Where it makes a site's atoms differ, the largest is given. An NQR line leaves out the hyperfine field of that order, which would split it.", "The remaining notes are on the crystal's structure and ground state.", "r²SCAN puts Eu's filled 4f levels too high, which narrows the gap of a compound of divalent Eu or closes it, and its volume can be 5% too small. It also binds trivalent Eu too weakly, by about 0.6 eV for each Eu atom beyond its usual error, in our test against measurement.", "Beside the open 4f shell of trivalent Ce, Eu or Yb, the gap in r²SCAN usually opens at the 4f levels, and was 4 to 8 times too narrow in our tests on five oxides.", "r²SCAN can choose the wrong magnetic order, or give one to a crystal that really has none."], "caution": "Some of these results are doubtful; see the notes after them.", "structure": {"cell": {"a": 6.38, "b": 10.285, "c": 10.259}, "sites": [["Eu", "2a", 0, 0, 0], ["Eu", "4k", 0.25, 0.25, 0.2488], ["Bi", "2c", 0.5, 0, 0.5], ["V", "2b", 0, 0.5, 0], ["V", "2d", 0, 0, 0.5], ["V", "4k", 0.25, 0.25, 0.7519], ["O", "8l", 0.0788, 0.3396, 0.6606], ["O", "8l", 0.0783, 0.1598, 0.8422], ["O", "8l", 0.17, 0.0909, 0.4085], ["O", "8l", 0.171, 0.4093, 0.0904]], "relaxed_in": "r²SCAN", "starting_structure": "a guess, made by putting other elements into another crystal's structure, and relaxing or resizing it with learned potentials"}, "values": {"sites": {"Eu1": {"Vzz_1e21_V_per_m2": null}, "Eu2": {"Vzz_1e21_V_per_m2": null}, "Bi": {"Vzz_1e21_V_per_m2": 7.56, "asymmetry": 0.0, "Vzz_axis": "along a", "isotope": "209Bi", "quadrupole_coupling_size_MHz": 77.1, "highest_NQR_line_MHz": 12.8}, "V1": {"Vzz_1e21_V_per_m2": -4.18, "asymmetry": 0.06, "isotope": "51V", "quadrupole_coupling_size_MHz": 5.26, "highest_NQR_line_MHz": 1.13}, "V2": {"Vzz_1e21_V_per_m2": -3.61, "asymmetry": 0.09, "isotope": "51V", "quadrupole_coupling_size_MHz": 4.54, "highest_NQR_line_MHz": 0.972}, "V3": {"Vzz_1e21_V_per_m2": -4.08, "asymmetry": 0.11, "isotope": "51V", "quadrupole_coupling_size_MHz": 5.13, "highest_NQR_line_MHz": 1.1}, "O1": {"Vzz_1e21_V_per_m2": 2.87, "asymmetry": 0.77, "isotope": "17O", "quadrupole_coupling_size_MHz": 1.78, "highest_NQR_line_MHz": 0.489}, "O2": {"Vzz_1e21_V_per_m2": 1.99, "asymmetry": 0.74, "isotope": "17O", "quadrupole_coupling_size_MHz": 1.23, "highest_NQR_line_MHz": 0.34}, "O3": {"Vzz_1e21_V_per_m2": -2.38, "asymmetry": 0.58, "isotope": "17O", "quadrupole_coupling_size_MHz": 1.47, "highest_NQR_line_MHz": 0.418}, "O4": {"Vzz_1e21_V_per_m2": 2.02, "asymmetry": 0.7, "isotope": "17O", "quadrupole_coupling_size_MHz": 1.25, "highest_NQR_line_MHz": 0.347}}}, "ground_state": {"method": "r²SCAN", "program": "dft", "energy_above_hull_meV_per_atom": 0, "magnetic_order": "ferromagnetic", "kind_of_order_is_decided_in_this_method": false}, "notes_on_the_results": {"notes": ["In 10²¹ V/m², Vzz comes out as +6.81 (asymmetry 0.07) at Eu1 and +5.76 (asymmetry 0.22) at Eu2. That isn't given as a value, since the f shell isn't half full, and this calculation can't be relied on for which of its orbitals are filled.", "By Löwdin's projections, Bi's p orbital along the axis of Vzz holds 0.46 electrons, and the two across it 0.47 each on average. These counts move charge from anions to cations, so they compare only between sites with like neighbours, and to about 0.03 electron. In our tests an imbalance of under 0.2 electron followed the gradient poorly.", "The remaining notes are on the crystal's structure and ground state.", "Its Eu has a moment of about 6 μB, which marks it as trivalent, or nearly so. The real trivalent ion has no moment in its ground state, since its orbital moment, which is left out here, cancels its spin. r²SCAN also puts its one empty majority-spin 4f level at or just above the Fermi level, which closes any real gap or makes it far too narrow.", "The magnetic order is undecided, since the lowest states are too close to rank with confidence.", "The gap depends on the order: in r²SCAN and on the same k-points, another state, with opposed spins and no net moment, has a gap that is 0.06 eV wider."]}, "run_times": {"this_property": ["r²SCAN single point with electric field gradients (24 atoms, 108 k-points, spin-polarised, 800 eV cutoff): 6.0 min on 16 vCPUs (Intel Xeon).", "r²SCAN single point (24 atoms, 108 k-points, spin-polarised): 3.4 min on 16 vCPUs (Intel Xeon).", "Together these used 2.5 vCPU-hours."]}}